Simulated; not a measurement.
{"formula": "CeAm4N5", "space_group": "R-3m", "property": "magnetic ground state among collinear orders", "method": {"name": "r²SCAN", "program": "dft", "known_error": "On compounds of Ce, Yb and the actinides in our tests, it told rightly whether a magnet has a net moment or is an antiferromagnet in 29 of 41, and gave moments to 30 of 43 that have no magnetic order."}, "notes": ["The moments are spins alone, and a site's is that within a sphere whose radius is about 0.4 of its atom's shortest bond.", "A label such as Am1 counts that element's sites, in the structure's order.", "The values with spin–orbit coupling rest on a further run, with no atom moved and the spins started along c. All the others leave it out.", "Nearly all the compounds of Am from which the hull is built are copies of like elements' compounds, so a missing competing phase is likelier than usual.", "r²SCAN leaves the 4f electron of trivalent Ce at the Fermi level, which can make an insulator a metal. A partly filled 4f shell has several states in r²SCAN, and a calculation can end in one that is up to 0.1 eV per atom above the lowest.", "A partly filled 5f shell has several states in r²SCAN, and a calculation can end in one that is up to 0.1 eV per atom above the lowest, with another gap and another ranking of the magnetic orders. In our tests, r²SCAN's volumes for metals with moments on americium ran from 4 to 15% too large. In our tests against measurement, r²SCAN bound trivalent americium too weakly, by about 0.8 eV for each Am atom, and tetravalent by 0.4. So it can make americium divalent where it really isn't.", "The moments on americium are the spins alone, without the orbital moment. In trivalent americium, the usual kind, the orbital moment cancels the spin, so americium may really have no moment.", "DFT can miss strong correlation in the 5f bands of americium, so the real states at the Fermi level may be quite different.", "r²SCAN can give a metal moments that are too large, or that the real one lacks, and can choose the wrong order."], "caution": "Some of these results are doubtful; see the notes after them.", "values": {"magnetic_order": "antiferromagnetic", "kind_of_order_is_decided_in_this_method": true, "net_moment_μB_per_formula_unit": 0.0, "site_moments_μB": {"Am1": [5.65, -5.65], "Am2": [5.63, -5.63], "N1": [0.36, -0.36], "N2": [0.36, -0.36], "N3": [0.14, -0.14]}, "with_spin_orbit": {"sizes_of_spin_moments_μB": {"Am": 5.42, "N": {"from": 0.14, "to": 0.32}}}, "without_it_on_the_same_k_points": {"sizes_of_spin_moments_μB": {"Am": 5.64, "N": {"from": 0.14, "to": 0.36}}}, "list_of_orders": [{"order": "the ground state's order (spins opposed in none of the Am1–Am1 pairs at 3.52 Å, none of the Am1–Am2 pairs at 3.54 Å, none of the Am1–Am1 pairs at 5.01 Å, none of the Am1–Am2 pairs at 5.01 Å and all of the Am2–Am2 pairs at 6.22 Å)", "energy_meV_per_magnetic_atom": -4.1}, {"order": "parallel spins (0.4 μB on Ce)", "energy_meV_per_magnetic_atom": 0}, {"order": "spins opposed in all of the Am1–Am1 pairs at 3.52 Å, none of the Am1–Am2 pairs at 3.54 Å, all of the Am1–Am1 pairs at 5.01 Å, none of the Am1–Am2 pairs at 5.01 Å and all of the Am2–Am2 pairs at 6.22 Å", "energy_meV_per_magnetic_atom": 63}, {"order": "spins opposed in all of the Am1–Am1 pairs at 3.52 Å, all of the Am1–Am2 pairs at 3.54 Å, all of the Am1–Am1 pairs at 5.01 Å, all of the Am1–Am2 pairs at 5.01 Å and all of the Am2–Am2 pairs at 6.22 Å", "energy_meV_per_magnetic_atom": 160}]}, "structure": {"cell": {"a": 3.555, "c": 43.496}, "sites": [["Ce", "3a", 0, 0, 0], ["Am", "6c", 0, 0, 0.1996], ["Am", "6c", 0, 0, 0.4009], ["N", "3b", 0, 0, 0.5], ["N", "6c", 0, 0, 0.0993], ["N", "6c", 0, 0, 0.3022]], "relaxed_in": "r²SCAN", "starting_structure": "a guess, made by putting other elements into another crystal's structure, with its cell estimated from like compounds, by learned potentials and a fit to DFT's volumes"}, "ground_state": {"method": "r²SCAN", "program": "dft", "energy_above_hull_meV_per_atom": 0}, "notes_on_the_results": {"notes": ["By their coarse meshes of k-points, the list's energies can be several meV off.", "Spins are parallel out to 6.16 Å, and opposed in all of the Am2–Am2 pairs at 6.22 Å and in none of the Am1–Am2 pairs at 7.06 Å. The pairs that N bridges at over 140° are Am–N–Am at 5.01 Å (178 to 180°), all parallel.", "This is the lowest state found from 22 collinear starts. The list's distances and energies, per Am, are from rougher runs with fewer k-points, on the structure relaxed from parallel spins. With the full k-points, and relaxed only where that promised a gain, this state lies 4.2 meV per Am below parallel spins. Relaxing this order promised next to no gain, so its structure is the one to which the parallel start relaxed. The list leaves out further states, from +67 up.", "Spin–orbit coupling takes the ground state's density of states at the Fermi level from 0.92 to 1.14 per eV per atom. So large a change may come from a sharp peak, and is then unreliable."]}}